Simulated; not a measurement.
{"property": "XPS core-level shifts at a defect", "host": "β-Si₃N₄", "formula": "Si3N4", "space_group": "P6_3/m", "defect": "C on a site of N next to an interstitial O", "symbol": "C_N–O_i(+1)", "charge": 1, "series": ["Core-level shifts of O in β-Si₃N₄", "Core-level shifts of the host's atoms around a guest on a site of N next to an interstitial O in β-Si₃N₄"], "method": "Every value is calculated by DFT, and not measured, in the plane-wave PAW program VASP 6.6.1. The cell has 168 sites, on a lattice from r²SCAN in our DFT code, with one mean-value k-point, a cutoff of 410 eV and the PAW files C, N, O and Si_GW. The start is the lowest state of this charge in an earlier search of many sites, shapes and spins, in r²SCAN and HSE06. Its relaxation is in the meta-GGA r²SCAN, as a closed shell. That state's bonds, charges and core levels are used to choose at most three atoms, within 5.5 Å of the defect. On that structure, r²SCAN, the screened hybrid HSE06 and the GGA PBEsol give each one's binding energy as the difference of two total energies (ΔSCF), without and with a whole core hole. Its electron leaves the cell, the valence electrons relax, and the atoms and the other core electrons are held. The hole has no spin, and there is no spin–orbit coupling. Such an energy holds a constant of the PAW file, so only its shift is given, from a reference in the same supercell. Our own code aligns each cell with the perfect one by its far atoms' core levels, and takes out the potential of a charged defect's images, as Kumagai and Oba's point charges (Phys. Rev. B 89, 195205) in the crystal's calculated static permittivity. Bader charges are from critic2, with the smooth valence density summed in the whole density's basins, so they can differ from all-electron ones. The warm-ups start from neutral atoms' density, which in a charged cell draws a harmless warning from VASP's mixer (BRMIX).", "definitions": "A positive shift is to a higher binding energy. It's that between two peaks of one sample, with one Fermi level, in the limit of few defects. A defect that moves the Fermi level also moves all the peaks together, which isn't counted. A charged defect's own potential is counted, with no screening by free carriers or by a nearby defect of the other sign. The initial-state part is from the Kohn–Sham core level in the ground state, and the screening part is the rest, which is negative where the electrons screen the hole better than at the reference. The final state is the one that an SCF with a closed shell reached, and there are no satellites, widths or intensities. Few atoms lie beside a dilute defect, so a shift doesn't show that its peak could be seen. A small v is a vacancy.", "lab_check": "This method missed its lab check, whose mark was a mean miss of 25%. On 36 shifts of a host's atom with one or two known bonds changed, r²SCAN's mean miss was 0.63 eV, or 56% of the measured shifts' mean size (59% in HSE06 and 52% in PBEsol). Of the 34 that were measured at 0.3 eV or more, it gave 33 the right sign and 1 almost no shift, but it gave the smaller shift of Si–H in silicon the wrong sign. All are lines of O, C, Si, Ge or As, so no metal's line was checked, and none was measured at a lone defect in a bulk crystal. They are of the same bond at a surface, at an interface or in a film, where its strain, screening and charge differ. Our shift was too large in 13 of the 14 where our defect was charged (mostly O–H), and too small in 15 of the 22 where it was neutral. On 6 shifts between two forms of a guest, mostly in heavily doped or implanted samples, r²SCAN's mean miss was 2.55 eV (89%), with every sign right. Most of that miss is from two shifts in SiO₂ between forms of opposite charge, which it made about 2.5 times too large.", "known_error": "In our tests in r²SCAN, a cell about twice as large moved 35 shifts at 16 charged defects by a mean 0.02 eV (1.5% of their mean size) and at most 0.08, and 12 shifts at 6 neutral ones by a mean 0.04 eV (6%) and at most 0.15, at a deep defect in silicon. A cutoff of 600 eV with harder PAW files for the light elements moved 20 shifts by a mean 0.01 eV (0.7%). Like atoms' core levels in the perfect cells differ by up to 0.04 eV, and mostly by under 0.01, so a shift of under 0.1 eV means little. Searching 61 defects again, with three times the random moves, found a lower state at 7 of their 183 stable charges (4%).", "notes": ["In our tests on a few gas molecules, the frozen core of this PAW file for Si made Si 2p shifts about 10% larger than all-electron ΔSCF's in PySCF with bonds to F or Cl, and about 20% with bonds to O."], "lines": [{"line": "O 1s", "atom": "O1", "which": "the defect's own O", "neighbours_in_r²SCAN": "1 C at 1.24 Å and 1 Si at 1.62 Å", "Bader_charge_in_r²SCAN_e": -1.41, "against": "the line of O_N(+1) in the same crystal", "note": "With the hole the lowest empty level lies only 0.16 eV in PBEsol above the highest filled one, at this k-point. So some charge may have fallen towards that hole, or another final state may lie close by, and this shift is less sure.", "shift_eV": {"r²SCAN": -0.45, "HSE06": -0.26, "PBEsol": -0.46}, "agreement_between_methods": "The three methods agree on the sign. They span 0.20 eV, or 51% of their mean size.", "parts_in_r²SCAN_eV": {"initial_state": -0.35, "screening": -0.1}, "alignment_and_images_included_in_r²SCAN_eV": 0.07, "reference_sites_in_r²SCAN": [{"neighbours": "3 Si at 1.80 Å", "Bader_charge_e": -1.69}]}, {"line": "C 1s", "atom": "C2", "which": "the defect's own C", "neighbours_in_r²SCAN": "1 O at 1.24 Å and 2 Si at 1.85 to 1.87 Å", "Bader_charge_in_r²SCAN_e": -0.3, "against": "the line of C_Si(0) in the same crystal", "no_value": {"r²SCAN": "With the core hole, the far atoms feel about half of the usual charge or less, by a rough test of ours. So unless a filled defect level is only polarised, the valence band may have given the defect much of an electron, leaving a hole spread over the cell, whose energy this cell can't give."}}, {"line": "Si 2p", "atom": "Si3", "which": "the Si whose bonds the defect changes most, or one of several such, which is on or near a site of its own, 1.6 Å from the nearest part of the defect", "neighbours_in_r²SCAN": "1 O at 1.62 Å and 3 N at 1.67 to 1.70 Å", "Bader_charge_in_r²SCAN_e": 3.1, "against": "the line of Si in the perfect crystal", "shift_eV": {"r²SCAN": 0.88, "HSE06": 0.92, "PBEsol": 0.84}, "agreement_between_methods": "The three methods agree on the sign. They span 0.08 eV, or 9% of their mean size.", "parts_in_r²SCAN_eV": {"initial_state": 0.83, "screening": 0.05}, "alignment_and_images_included_in_r²SCAN_eV": 0.49, "reference_sites_in_r²SCAN": [{"neighbours": "4 N at 1.73 to 1.74 Å", "Bader_charge_e": 3.08}]}], "structure_in_r²SCAN": {"shape": "One O lies 0.89 Å from a 3-fold site of N, with 1 C at 1.24 Å and 1 Si at 1.62 Å. One C lies 0.39 Å from a 3-fold site of N, with 1 O at 1.24 Å and 2 Si at 1.85 to 1.87 Å. Those two atoms are 1.24 Å apart. The site of N that holds C and O is of kind 2 of 2, which has 3 Si at 1.73 Å in the perfect crystal.", "largest_force_eV_per_Å": 0.04, "triplet_above_the_closed_shell_at_this_structure_and_k_point_eV": 1.65, "nearest_and_most_shifted_atoms": {"columns": "atom, x, y and z (Å from the defect's middle), Bader charge (e), and initial-state shift (eV; C 1s, N 1s, O 1s and Si 2p) from its own site in the perfect crystal, or for one of the defect's own atoms from its reference", "rows": ["O1 -0.410 0.467 0.006 -1.41 -0.35", "C2 0.410 -0.466 -0.006 -0.30 -2.63", "Si3 -1.914 1.076 0.001 +3.10 +0.83", "Si4 2.010 0.466 -0.006 +3.04 +0.23", "Si5 -0.113 -2.265 -0.002 +3.03 +0.32", "N6 -1.682 1.805 1.521 -2.28 +0.62", "N7 -1.677 1.804 -1.519 -2.28 +0.63", "N8 1.588 2.129 -0.005 -2.30 +0.58", "N9 -2.916 -0.264 -0.001 -2.32 +0.64", "N10 1.477 -2.875 -0.001 -2.32 +0.37", "N11 2.638 -0.017 1.504 -2.30 +0.58", "N12 2.641 -0.016 -1.514 -2.30 +0.57", "N13 0.049 -0.269 -2.763 -2.27 +1.03", "N14 0.047 -0.269 2.764 -2.28 +1.01", "N15 -0.965 -2.570 -1.455 -2.31 +0.64", "N16 -0.964 -2.569 1.452 -2.31 +0.64", "Si17 -1.389 0.758 2.887 +3.08 +0.71", "Si18 -1.389 0.758 -2.887 +3.08 +0.72"]}, "references": {"C_Si(0)": "One C lies on a 4-fold site of Si, with 4 N at 1.52 to 1.54 Å.", "O_N(+1)": "One O lies on a 3-fold site of N, with 3 Si at 1.80 Å. The site of N that holds O is of kind 2 of 2, which has 3 Si at 1.73 Å in the perfect crystal."}, "primitive_cell_Å": ["0.0000 0.0000 -2.9061", "3.8027 -6.5865 0.0000", "-7.6055 0.0000 0.0000"], "supercell_matrix": [[0, 2, 1], [0, 1, -1], [-4, -1, 0]], "nearest_image_Å": 13.2}, "run_times": ["r²SCAN relaxation in VASP, with core levels and a triplet's single point, 2 runs (168 to 169 atoms): 621 to 676 s each on 16 vCPUs (AMD EPYC).", "r²SCAN relaxation of the perfect cell in VASP, with core levels and Bader charges (168 atoms): 447 s on 16 vCPUs (AMD EPYC).", "r²SCAN relaxation in VASP, with core levels, a triplet's single point and Bader charges (168 atoms): 821 s on 16 vCPUs (AMD EPYC).", "r²SCAN single point in VASP, and its Bader charges in critic2, 4 runs (168 to 169 atoms): 226 to 279 s each on 16 vCPUs (AMD EPYC).", "r²SCAN single points without a core hole and with each, in VASP, from a semilocal warm-up, 5 runs (168 to 169 atoms): 317 to 1,384 s each on 16 vCPUs (AMD EPYC).", "HSE06 single point without a core hole, in VASP, from a semilocal warm-up, 3 runs (168 to 169 atoms): 684 to 984 s each on 16 vCPUs (AMD EPYC, Intel Xeon).", "HSE06 single point with a core hole, in VASP, from a semilocal warm-up, 6 runs (168 to 169 atoms): 758 to 1,266 s each on 16 vCPUs (AMD EPYC, Intel Xeon).", "PBEsol single points without a core hole and with each, in VASP, from a semilocal warm-up, 4 runs (168 to 169 atoms): 148 to 406 s each on 16 vCPUs (AMD EPYC, Intel Xeon).", "PBEsol single point without a core hole, in VASP, from a semilocal warm-up (168 atoms): 168 s on 16 vCPUs (AMD EPYC)."]}